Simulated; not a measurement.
{"formula": "K3GeF7", "space_group": "P4/mbm", "property": "band gap", "method": {"name": "HSE06, without phonons or spin–orbit coupling, but for the values that name the coupling", "program": "dft"}, "values": {"band_gap_eV": 7.2, "gap_type": "direct", "valence_top_at": "Γ", "conduction_bottom_at": "Γ", "least_direct_gap_eV": 7.2, "band_gap_with_spin_orbit_eV": 7.18}, "structure": {"cell": {"a": 7.753, "c": 5.611}, "sites": [["K", "2a", 0, 0, 0], ["K", "4h", 0.1904, 0.6904, 0.5], ["Ge", "2d", 0, 0.5, 0], ["F", "2b", 0, 0, 0.5], ["F", "4g", 0.1638, 0.6638, 0], ["F", "8k", 0.3859, 0.8859, 0.2308]], "relaxed_in": "r²SCAN", "starting_structure": "a guess, made by putting other elements into another crystal's structure, and relaxing or resizing it with learned potentials"}, "ground_state": {"method": "r²SCAN", "program": "dft", "energy_above_hull_meV_per_atom": 9, "band_gap_eV": 5.85, "magnetic_order": "none"}, "notes_on_the_results": {"notes": ["The gap with spin–orbit coupling is HSE06's, less the 0.02 eV that the coupling takes from the gap in r²SCAN on this structure."], "on_the_method": {"known_error": "In our tests on 19 halides to which it gave over 6 eV, HSE06 was 2 eV narrower than the measured gap on average."}}, "run_times": {"this_property": ["HSE06 single point (22 atoms, 16 k-points): 30 s on 16 vCPUs (Intel Xeon).", "r²SCAN+SOC single point with band energies (22 atoms, 36 k-points, with a search for the band edges over many further k-points): 22 s on 16 vCPUs (Intel Xeon).", "Together these used 14 vCPU-minutes.", "Of these, the runs added for a study of the band edges with spin–orbit coupling (methods run: r²SCAN+SOC) used 5.9 vCPU-minutes.", "A calculation may also rest on runs that weren't added for it."]}}